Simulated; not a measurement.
{"formula": "AlF3", "space_group": "R-3c", "property": "point defect", "of": {"defect": "Ti on Al's site"}, "method": {"name": "r²SCAN supercell at one k-point, searched from several starting structures in PBEsol, relaxed in VASP, given its energies by single points in our DFT code, corrected for its size, and set against HSE06's band edges, with VASP's changes of energy in a larger supercell of 152 atoms", "program": "VASP 6.6.1 for the supercells' structures, with our DFT code for their energies, our DFT code for the band edges and the permittivity, and pydefect 0.10.1 for the correction", "known_error": "Twenty donors' levels were 0.15 eV from measured ones on average, but the seven deeper than 0.1 eV were 0.4 off and the worst 1.4; formation energies were 0.5 eV off for Schottky and Frenkel pairs, nearly all in halides, and a like calculation of neutral oxygen vacancies was 0.8 eV off; those tests had no larger supercell. All those tests but the oxygen vacancies' had VASP's energies for the supercells, and not our DFT code's. The cells weren't relaxed again in our DFT code, which would usually change the energies only slightly. A capture's relaxation and emission peak are more sensitive to that."}, "notes": ["Charges from +1 to −1 were calculated, in a supercell of 64 atoms whose images lie 9.8 Å apart. There, at one mean-value k-point, away from Γ, VASP relaxed ten defect structures with PBEsol, and then, with r²SCAN, the best at each charge that the defect held. A relaxation stops, often at its first step in the second functional, once it is predicted to gain under 4 meV more in the first or 8 meV in the second, and that gain is counted. One that runs out of steps may have up to 50 meV left. The size correction (after Kumagai and Oba) uses a static permittivity of 4.7 to 4.9 by axis.", "Where Ti has a partly filled d or f shell, its levels are less sure, since r²SCAN misplaces such a shell.", "Each charge's spin was chosen in PBEsol, at a k-point that splits degenerate levels, so a higher one may be the true one. Only the nearest neighbours are listed, so longer bonds may be left out. HSE06 often makes so wide a gap too narrow, by a few tenths of an eV or, in the widest, by over 2 eV, so levels may lie further from one edge or both than is given, and one just inside the true gap may be missed. The edges' error also passes into the formation energies of charged states, and of those with a shallow or localised carrier.", "The remaining notes are on the crystal's structure and ground state.", "The gap of a halide in r²SCAN is typically 25 to 35% too narrow, by our tests."], "caution": "Some of these results are doubtful; see the notes after them.", "values": {"host_band_gap_eV": 10.51, "stable_charges": [1, 0, -1], "transition_levels": [{"charges": "+1/0", "above_valence_band_eV": 5.39, "below_conduction_band_eV": 5.12}, {"charges": "0/-1", "above_valence_band_eV": 8.71, "below_conduction_band_eV": 1.8}], "formation_energy_with_fermi_level_at_valence_band_top_eV": {"+1": -5.05, "0": 0.34, "-1": 9.06}, "formation_energy_with_fermi_level_in_mid_gap_eV": 0.2, "growth_for_these_energies": {"favours_the_defect": "most", "chemical_potentials_from_elements_at_0_K_eV": {"Ti": -0.18, "Al": -1.06}, "in_equilibrium_with": ["solid TiF₃ from the Materials Project"]}, "unpaired_electrons": {"+1": 0, "0": 1, "-1": 2}, "capture_of_a_carrier": {"charge_before": 0, "captures": "hole", "zero_phonon_line_eV": 5.39, "relaxation_energy_eV": 1.62, "mean_phonon_energy_meV": 81, "huang_rhys_factor": null, "classical_barrier_to_nonradiative_capture_eV": null, "emission_peak_if_radiative_eV": 3.77, "emission_width_at_300_K_eV": 0.89}}, "structure": {"cell": {"a": 4.884, "c": 12.482}, "sites": [["Al", "6b", 0, 0, 0], ["F", "18e", 0.4136, 0, 0.25]], "relaxed_in": "r²SCAN", "starting_structure": "a measured one from the Crystallography Open Database"}, "ground_state": {"method": "r²SCAN", "program": "our DFT code", "energy_above_hull_meV_per_atom": 0, "magnetic_order": "none"}, "notes_on_the_results": {"notes": ["Aligned by the mean electrostatic potential, HSE06's valence-band top lies 1.17 eV below r²SCAN's, and its conduction-band bottom 0.26 eV above r²SCAN's, whose gap is 9.08 eV with the supercell's settings. Unless it is said below, a deep level stays put while those edges move, so its depth changes by that edge's shift.", "The formation energies and levels are from single points in our DFT code with r²SCAN, at the same k-point, on the structures that VASP relaxed: the perfect cell's and the defect's at charges of +1, 0 and −1. The elements' energies are our DFT code's too, as the chemical potentials are. The structures, the spins, the orbitals that decide which states count, the changes in the larger supercell and the relaxation that follows a capture are VASP's. So are r²SCAN's own gap and band edges above, and the energy by which the perfect crystal traps a carrier, which therefore compares only roughly with the energies here.", "With r²SCAN, VASP also relaxed the states that are stable or nearly so in a larger supercell, of 152 atoms whose images lie 12.5 Å apart, and corrected them likewise. That changed their energies by +0.05 eV at +1, −0.03 eV at 0 and −0.18 eV at −1. The results include those changes, while the structures, the relaxation that follows a capture and any other state's energy are the first cell's. Counting from the valence-band top, the first cell alone gave (+1/0) at 5.47 eV; (0/−1) at 8.87 eV. A still larger cell might move (0/−1) by up to as much again, either way.", "At a charge of +1, it has 6 F at 1.86 Å, where Al had 6 F at 1.80 Å. At a charge of 0, with one unpaired electron and 98% of the atoms' spin on one Ti, it has 6 F at 1.94 to 1.97 Å, where Al had 6 F at 1.80 Å. At a charge of −1, with two unpaired electrons and 97% of the atoms' spin on one Ti, it has 6 F at 2.06 Å, where Al had 6 F at 1.80 Å.", "At a charge of 0 the defect can capture a hole from the valence-band top, which frees 5.39 eV. The atoms then move, by 1.4 amu^½ Å in mass-weighted distance, and give 1.62 eV to phonons, so the emission peaks at 3.77 eV. Of that relaxation, 0.68 eV is the correction for the cell's size, mostly for the ions' polarisation beyond it. The motion and its forces are only those within the cell. By the forces that set off that motion, the phonons' mean energy is 81 meV. That makes the band 0.85 eV wide at half its height in the cold, and 0.89 eV at 300 K. The classical barrier to capture and the Huang–Rhys factor are too sensitive to the small forces that were left on the initial structure to be given. Any error in HSE06's gap passes into these energies. Stiff modes rule the phonons' mean energy, so a Huang–Rhys factor made from it would be a lower bound. The hole is taken from its band's edge, though by this method it first traps itself in this crystal, by 1.62 eV, which would lower the zero-phonon line by as much. In our tests in GaN, this method's emission peaks were 0.15 to 0.9 eV too low.", "F₂ is taken as no richer than at 1000 K and 1 bar, and all else is at 0 K. With the Fermi level less than 5.05 eV above the valence-band top, or less than 1.45 eV below the conduction-band bottom, its energy is below zero, so it would form until it had pushed the Fermi level back."]}, "run_times": {"this_property": ["Our DFT code, r²SCAN single point, 5 runs: from 4 s (8 atoms, 5×5×5 k-mesh) to 1.9 min (64 atoms, 1 k-point, spin-polarised) on 4 vCPUs, summing to 3.9 min.", "Our DFT code, HSE06 single point with band energies (8 atoms, 4×4×4 k-mesh, bands at 1 k-point): 8 s on 16 vCPUs (AMD EPYC).", "Our DFT code, r²SCAN single point with band energies (8 atoms, 6×6×6 k-mesh, bands at 4 k-points): 4 s on 4 vCPUs (AMD EPYC).", "Our DFT code, r²SCAN DFPT Γ-point phonons, permittivity and Born charges with their ground state (8 atoms, 5×5×5 k-mesh, 5×5×5 k-mesh for the density and further k-points of its own for the field's response): 8 s on 16 vCPUs (AMD EPYC).", "pydefect, finite-size charge corrections, 13 runs: 2 to 3 s each on 4 vCPUs, summing to 27 s.", "Its runs, timed or not, include those on the perfect crystal, and any on an element, but not those behind its hull of competing phases."]}}